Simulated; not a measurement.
{"formula": "Rb2WI6", "space_group": "I4/m", "property": "relaxed structure and formation energy", "method": {"name": "r²SCAN+U+rVV10 (U = 3 eV on W)", "program": "dft", "known_error": "On oxides and halides with a U in our tests, it missed measured formation enthalpies by 0.03 eV per atom and volumes by 2% on average. Its competing phases and elements may have used any of our builds. Put on one zero, their energies agreed within 0.13 meV per atom in nine of ten, but about one magnetic run in fifty ended in another state."}, "notes": ["The values with spin–orbit coupling rest on a further run, with no atom moved and the spins started along c. All the others leave it out.", "The hull is built from a list of measured and predicted phases of these elements, in the same method. Most of those were relaxed by a learned potential and then loosely by DFT, which in a few left the potential's cell as it was.", "The energies of the metals with a U, and of O₂, F₂ and Cl₂, each have a shift that is fitted to measured formation enthalpies.", "A label such as I1 counts that element's sites, in the structure's order.", "The formation energy is relative to bcc Rb, W's fitted energy and solid I₂.", "Its gap is called direct or indirect in the zone of the magnetic cell, which is twice as large as the crystal's primitive cell and folds its bands.", "The formation energy isn't corrected for spin–orbit coupling.", "The magnetic orders were compared without spin–orbit coupling, which is strong on W, and can change which is lowest.", "r²SCAN+U+rVV10 can choose the wrong magnetic order, or give one to a crystal that really has none."], "caution": "Some of these results are doubtful; see the notes after them.", "structure": {"cell": {"a": 7.665, "c": 12.308}, "sites": [["Rb", "4d", 0, 0.5, 0.25], ["W", "2a", 0, 0, 0], ["I", "4e", 0, 0, 0.2296], ["I", "8h", 0.1962, 0.3022, 0]], "relaxed_in": "r²SCAN+U+rVV10 (U = 3 eV on W)", "before_relaxation": {"source": "a calculated one from the Open Quantum Materials Database", "space_group": "I4/m", "cell": {"a": 8.114, "c": 11.723}, "sites": [["Rb", "4d", 0, 0.5, 0.25], ["W", "2a", 0, 0, 0], ["I", "4e", 0, 0, 0.2372], ["I", "8h", 0.2192, 0.2619, 0]]}}, "values": {"formation_energy_eV_per_atom": -0.881, "energy_above_hull_meV_per_atom": 3, "band_gap_eV": 1.1, "gap_is_direct": false, "least_direct_gap_eV": 1.13, "density_g_per_cm3": 5.13, "volume_Å3_per_atom": 40.17, "magnetic_order": "antiferromagnetic", "kind_of_order_is_decided_in_this_method": true, "net_moment_μB_per_formula_unit": 0.0, "band_gap_with_spin_orbit_eV": 0.78, "dimensions_of_bonding": 3, "is_polar": false, "nearest_neighbours_Å": {"W–I": 2.76, "Rb–I": 3.75}, "neighbours": {"Rb": "8 I (4 at 3.75 and 4 at 3.84 Å) [4 more I at 4.50 Å]", "W": "6 I (4 at 2.76 and 2 at 2.83 Å) [WI₆ octahedron]", "I1": "1 W at 2.83 Å and 4 Rb at 3.84 Å", "I2": "1 W at 2.76 Å and 2 Rb at 3.75 Å"}, "lowest_mixture_of_other_formulas": [{"formula": "WI3", "space_group": "P3_112", "share_of_atoms": 0.444, "formation_energy_eV_per_atom": -0.254, "structure_is_by_analogy": true}, {"formula": "RbI", "space_group": "Fm-3m", "share_of_atoms": 0.333, "formation_energy_eV_per_atom": -1.71, "structure_is_from": "the Materials Project"}, {"formula": "RbI3", "space_group": "Pnma", "share_of_atoms": 0.222, "formation_energy_eV_per_atom": -0.905, "structure_is_from": "the Materials Project"}], "energy_above_that_mixture_meV_per_atom": 3}, "notes_on_the_results": {"notes": ["DFT reaches this structure both by itself and after a learned potential has taken the relaxation's first steps. No distortion of lower symmetry was looked for, except any that an order of spins or orbitals brings, so the crystal may be unstable against one.", "Another structure of this formula, one built by analogy with a form of Rb₂WBr₆, in space group Fm-3m, lies 13 meV per atom above the crystal.", "Occupations of the d shells' natural orbitals, out of 1 for each spin, with U = 3 eV on W: W, majority 0.99 × 2, 0.53, 0.46, 0.33 and minority 0.42, 0.40, 0.17, 0.11 × 2.", "The electrons with a U may settle in several states, and this is the lowest that a search found in this cell.", "Its band edges weren't searched for again with spin–orbit coupling, so its gap with that may be too wide.", "The gap in r²SCAN+U+rVV10 may be too narrow, but a U on Mo or W can also open a gap in a crystal that is really a metal."]}, "run_times": {"relaxation_and_ground_state": ["The learned potential PET-MAD, first guess at the structure, which DFT may not use (9 atoms): 15 s on 4 vCPUs (AMD EPYC).", "r²SCAN+U+rVV10 single point, 2 runs (9 atoms, 3×3×3 k-mesh, spin-polarised): 60 to 89 s each on 4 vCPUs (Intel Xeon).", "r²SCAN+U+rVV10 search for the lowest filling of the orbitals, 4 runs (spin-polarised, light settings): from 45 s to 12 min (both of those: 9 atoms, 2×2×2 k-mesh) on 4 vCPUs (Intel Xeon), summing to 15 min.", "r²SCAN+U+rVV10 single point, 12 runs (9 atoms, 3×3×3 k-mesh, spin-polarised): 16 to 50 s each on 4 vCPUs (Intel Xeon), summing to 5.6 min.", "r²SCAN+U+rVV10 single point, 9 runs: from 7 s (9 atoms, 4×4×4 k-mesh, light settings) to 73 s (9 atoms, 128 k-points, spin-polarised) on 16 vCPUs (Intel Xeon), summing to 3.4 min.", "r²SCAN+U+rVV10 relaxation, 7 runs (spin-polarised): from 19 s (9 atoms, 120 k-points, 2 steps) to 2.3 min (9 atoms, 5×5×5 k-mesh, 8 steps) on 16 vCPUs (Intel Xeon), summing to 7.1 min.", "r²SCAN+U+rVV10 single point with band energies, 5 runs (18 atoms, spin-polarised): from 19 s (8 k-points, bands at 10 k-points) to 76 s (75 k-points, bands at 65 k-points) on 16 vCPUs, summing to 3.8 min.", "r²SCAN+U+rVV10+SOC single point with band energies (18 atoms, 8 k-points, bands at 10 k-points): 39 s on 16 vCPUs (Intel Xeon).", "Together these used 5.5 vCPU-hours."]}}